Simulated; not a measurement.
{"formula": "NaTl2SbBr6", "space_group": "P2_1/c", "property": "Bader charges", "method": {"name": "r²SCAN+rVV10, with Bader's analysis of the density", "program": "our DFT code", "known_error": "In our tests on over 100 crystals, our DFT code's and VASP's mean charges of an element differed by 0.01 e in the median, and by about 0.3 e at most, in perchlorates, where our DFT code's match a calculation with all the electrons."}, "notes": ["A Bader charge is not an oxidation state: in a salt it's usually smaller, and in an alloy it also counts how the atoms share the space.", "Our own script averages the atoms' charges, and gives any maximum of the density on a bond between two like atoms of a non-metal or metalloid to those atoms.", "The values leave out spin–orbit coupling.", "The remaining notes are on the crystal's structure and ground state.", "Without spin–orbit coupling, the gap in r²SCAN+rVV10 of a halide of Tl or Pb is typically about 10% too narrow.", "With spin–orbit coupling a gap in r²SCAN+rVV10 is usually too narrow, so it needn't be nearer the real one than the gap without."], "values": {"mean_charges_e": {"Na": 0.87, "Tl": 0.71, "Sb": 1.45, "Br": -0.62}, "mean_basin_volumes_Å3": {"Na": 9.4, "Tl": 31.2, "Sb": 20.1, "Br": 38.0}}, "structure": {"cell": {"a": 7.246, "b": 8.114, "c": 12.984, "beta": 122.99}, "sites": [["Na", "2a", 0, 0, 0], ["Tl", "4e", 0.2083, 0.0964, 0.7511], ["Sb", "2d", 0.5, 0, 0.5], ["Br", "4e", 0.128, 0.1785, 0.4518], ["Br", "4e", 0.2827, 0.6953, 0.451], ["Br", "4e", 0.3632, 0.0207, 0.2527]], "relaxed_in": "r²SCAN+rVV10", "starting_structure": "a calculated one from the Alexandria database"}, "ground_state": {"method": "r²SCAN+rVV10", "program": "our DFT code", "energy_above_hull_meV_per_atom": 14, "magnetic_order": "none"}, "run_times": {"this_property": ["Our DFT code, r²SCAN+rVV10 single point with Bader charges (20 atoms, 72 k-points): 21 s on 16 vCPUs (Intel Xeon)."]}}